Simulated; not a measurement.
{"formula": "Au3ScO6", "space_group": "P-1", "property": "point defect", "of": {"defect": "O vacancy", "site": ["O", "2i", 0.3172, 0.6549, 0.6745]}, "method": {"name": "r²SCAN supercell at one k-point, searched from several starting structures in PBEsol, corrected for its size, and set against HSE06's band edges", "program": "VASP 6.6.1, with our DFT code for the band edges and the permittivity, our DFT code for the search for higher spins, and pydefect 0.10.1 for the correction", "known_error": "Seven anion vacancies' levels were 0.6 eV from measured ones on average; formation energies were 0.5 eV off for Schottky and Frenkel pairs, nearly all in halides, and a like calculation of neutral oxygen vacancies was 0.8 eV off."}, "notes": ["The remaining notes are on the crystal's structure and ground state.", "In our tests on compounds of Rh, Ir, Pd, Pt or Au with oxygen or a halogen, the gap in r²SCAN was typically 30 to 50% narrower than HSE06's, which may itself be too wide."], "caution": "Some of these results are doubtful; see the notes after them.", "values": {"host_band_gap_eV": 2.54, "stable_charges": null, "transition_levels": [{"charges": "0/-1", "above_valence_band_eV": null, "below_conduction_band_eV": null}], "formation_energy_with_fermi_level_at_valence_band_top_eV": {"0": 1.75, "-1": null}, "formation_energy_with_fermi_level_in_mid_gap_eV": 1.75, "growth_for_these_energies": {"chemical_potentials_from_elements_at_0_K_eV": {"O": -0.28}, "in_equilibrium_with": ["elemental Au", "solid Sc₂O₃ from the Materials Project"]}, "unpaired_electrons": {"0": 0, "-1": 1}}, "structure": {"cell": {"a": 4.367, "b": 5.727, "c": 5.832, "alpha": 67.9, "beta": 87.1, "gamma": 90.82}, "sites": [["Au", "1a", 0, 0, 0], ["Au", "1e", 0.5, 0.5, 0], ["Au", "1f", 0.5, 0, 0.5], ["Sc", "1g", 0, 0.5, 0.5], ["O", "2i", 0.1793, 0.1435, 0.6517], ["O", "2i", 0.2393, 0.6884, 0.154], ["O", "2i", 0.3172, 0.6549, 0.6745]], "relaxed_in": "r²SCAN", "starting_structure": "a guess, made by putting other elements into another crystal's structure, and relaxing or resizing it with learned potentials"}, "ground_state": {"method": "r²SCAN", "program": "our DFT code", "energy_above_hull_meV_per_atom": 0, "magnetic_order": "none"}, "notes_on_the_results": {"notes": ["Charges from +2 to −2 were calculated, in a supercell of 60 atoms whose images lie 9.6 Å apart. There, at one mean-value k-point, away from Γ, VASP relaxed 14 defect structures with PBEsol, and then, with r²SCAN, the best at each charge that the defect held. A relaxation stops, often at its first step in the second functional, once it is predicted to gain under 4 meV more in the first or 8 meV in the second, and that gain is counted. One that runs out of steps may have up to 50 meV left. The size correction (after Kumagai and Oba) uses a static permittivity of 9.4 to 12.9 by axis. Of three sites it is on the one that is lowest at a charge of +2, by 0.21 and 0.42 eV in PBEsol. Its other charges were started only there, and on another site its levels may differ.", "Aligned by the mean electrostatic potential, HSE06's valence-band top lies 0.84 eV below r²SCAN's, and its conduction-band bottom 0.47 eV above r²SCAN's, whose gap is 1.23 eV with the supercell's settings. These values leave out spin–orbit coupling, which narrows the ground state's gap by 0.02 eV. Unless it is said below, a deep level stays put while those edges move, so its depth changes by that edge's shift.", "It isn't clear whether one of its orbitals shifts with a band edge from r²SCAN to HSE06, which leaves its acceptor level (between 1.92 and 2.39 eV above the valence-band top) unsettled.", "At a charge of 0, its 2 nearest Au (at first 1.98 Å away) move about 0.15 Å inwards, and its nearest Sc (at first 2.13 Å away) moves about 0.25 Å outwards. At a charge of −1, with one unpaired electron and 45% of the atoms' spin on two Au, its 2 nearest Au (at first 1.98 Å away) move about 0.2 Å inwards, and its nearest Sc (at first 2.13 Å away) moves about 0.2 Å outwards.", "By these energies the crystal can't form from O₂ at 1000 K and 1 bar (−1.10 eV for O), so the growth that needs the least of that gas is taken, whether or not it is the best.", "Where a closed shell's last filled and first empty orbitals lay close in energy and were at least partly localised, our DFT code relaxed it in r²SCAN both without spin and as a triplet. For the charge of −2, where they lay 0.09 eV apart, the triplet puts an electron into the conduction band, and so isn't counted as a state of the defect; its total energy is 0.05 eV higher than the closed shell's. With the true, wider gap the defect might hold such a triplet, so the spin at −2 is unsure in r²SCAN. No state with opposed spins and no net moment was sought.", "For the charge of −2 the higher spin is passed over only for how its spread carriers are counted. With the true, wider gap the defect might hold them otherwise than in r²SCAN, and that spin might then be the lower. So the energy at a charge of −2 turns on that, and isn't settled. That leaves the list of stable charges unsettled.", "At a charge of −1 the defect can capture a hole from the valence-band top, which frees 1.92 eV. Its luminescence isn't settled, since its level (0/−1) turns on whether one of its orbitals moves with a band edge, which is in doubt, so these numbers are only for information. The atoms then move, by 2.8 amu^½ Å in mass-weighted distance, and give 0.29 eV to phonons, so the emission peaks at 1.63 eV. Of that relaxation, 0.11 eV is the correction for the cell's size, mostly for the ions' polarisation beyond it. The motion and its forces are only those within the cell. By the forces that set off that motion, the phonons' mean energy is 51 meV, and so the Huang–Rhys factor is 5.8. That makes the band 0.29 eV wide at half its height in the cold, and 0.33 eV at 300 K. The two states' parabolas cross 2.3 eV up, which is the classical barrier to capture without light. Any error in HSE06's gap passes into these energies.", "This method gives each carrier all of its band edge's move from r²SCAN to HSE06, or none of it, though a carrier may really take a part. Carriers in a wide orbital are given all of it, which raises the calculated state by 0.9 eV at a charge of −2, and may be too much. So the energy at a charge of −2 turns on that, and isn't settled.", "These numbers aren't settled, and are only for information. The charges that came out stable are 0 and −1. With the Fermi level at the valence-band top, the formation energy came out at 3.67 eV at a charge of −1 and 6.95 eV at −2. Counted from the valence-band top, the runs put the level (0/−1) at 1.92 eV.", "HSE06 often makes so wide a gap too narrow, by a few tenths of an eV or, in the widest, by over 2 eV, so levels may lie further from one edge or both than is given, and one just inside the true gap may be missed. The edges' error also passes into the formation energies of charged states, and of those with a shallow or localised carrier."]}, "run_times": {"this_property": ["Our DFT code, r²SCAN single point (10 atoms, 72 k-points): 9 s on 4 vCPUs (AMD EPYC).", "Our DFT code, HSE06 single point with band energies (10 atoms, 120 k-points, bands at 4 k-points): 76 s on 16 vCPUs (AMD EPYC).", "Our DFT code, r²SCAN single point with band energies (10 atoms, 140 k-points, bands at 4 k-points): 14 s on 4 vCPUs (AMD EPYC).", "Our DFT code, r²SCAN DFPT Γ-point phonons, permittivity and Born charges with their ground state (10 atoms, 180 k-points, further k-points of its own for the field's response): 63 s on 16 vCPUs (AMD EPYC).", "pydefect, finite-size charge corrections, 15 runs: 2 to 4 s each on 4 vCPUs (AMD EPYC), summing to 37 s.", "Our DFT code, r²SCAN relaxation of a supercell's atoms, to compare its spins, 2 runs (59 atoms, 1 k-point): 90 s (5 steps) and 3.6 min (spin-polarised, 4 steps) on 4 vCPUs (Intel Xeon).", "Its runs, timed or not, include those on the perfect crystal, and any on an element, but not those behind its hull of competing phases."]}}